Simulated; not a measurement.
{"formula": "Rb2Mn2C12O12·2H2O", "space_group": "P2_1/c", "property": "altermagnetism and spin splitting", "method": {"name": "r²SCAN+rVV10", "program": "dft", "known_error": "Its classing of a given order agreed with a second analysis for all 137 antiferromagnets in our tests, so it is as sure as the calculated order and structure."}, "notes": ["The remaining notes are on the crystal's structure and ground state.", "Without a U, the gap in r²SCAN+rVV10 of a compound with moments on an open d shell can be several times too narrow.", "r²SCAN+rVV10 can choose the wrong magnetic order, or give one to a crystal that really has none."], "values": {"is_altermagnet": false, "largest_spin_moment_within_a_sphere_μB": 4.13, "best_other_order_less_best_altermagnet_meV_per_magnetic_atom": -2.1}, "structure": {"cell": {"a": 8.369, "b": 10.937, "c": 9.347, "beta": 118.32}, "sites": [["Rb", "4e", 0.1247, 0.1785, 0.1326], ["Mn", "4e", 0.4178, 0.5985, 0.6817], ["H", "4e", 0.3808, 0.1093, 0.4828], ["H", "4e", 0.418, 0.2478, 0.5228], ["C", "4e", 0.0564, 0.5594, 0.9012], ["C", "4e", 0.1251, 0.6128, 0.7921], ["C", "4e", 0.1179, 0.0096, 0.6682], ["C", "4e", 0.1724, 0.5528, 0.0684], ["C", "4e", 0.2422, 0.0302, 0.8474], ["C", "4e", 0.3441, 0.6266, 0.1367], ["O", "4e", 0.0448, 0.6997, 0.7016], ["O", "4e", 0.2103, 0.5267, 0.4478], ["O", "4e", 0.2615, 0.5549, 0.7993], ["O", "4e", 0.3283, 0.7317, 0.0761], ["O", "4e", 0.3664, 0.1088, 0.8829], ["O", "4e", 0.3871, 0.1718, 0.559], ["O", "4e", 0.4899, 0.5845, 0.2482]], "relaxed_in": "r²SCAN+rVV10", "starting_structure": "a measured one from the Crystallography Open Database"}, "ground_state": {"method": "r²SCAN+rVV10", "program": "dft", "energy_above_hull_meV_per_atom": 123, "magnetic_order": "antiferromagnetic"}, "notes_on_the_results": {"notes": ["In the calculated order, spins are opposed in all of the Mn–Mn pairs at 4.74 Å and in all at 5.64 Å. The real crystal's pattern can be another.", "It isn't an altermagnet, since an inversion takes one spin's atoms to the other's, which makes the two spins' bands the same at every k-point. Of the orders that were searched, the best altermagnet lies 2.1 meV per Mn higher. That compares the best order of each sort on the structure and k-points of the search's rougher runs, and so leaves out what each gains by relaxing."]}}